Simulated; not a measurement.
{"formula": "Rb6O2BrCl", "space_group": "Cmmm", "property": "spin–orbit splittings at the band edges", "method": {"name": "r²SCAN with spin–orbit coupling", "program": "dft", "known_error": "In our tests on 11 semiconductors with no atom heavier than tellurium, r²SCAN's split-off energies were typically 5% under the measured ones (in Carrier and Wei, arXiv:cond-mat/0403409), while its gaps are usually too narrow, and its spin splittings have had only one test against measurement (Sakano et al., arXiv:1205.3005)."}, "notes": ["The bands, and so the gap, were made self-consistent with spin–orbit coupling, with no atom moved.", "The crystal has an inversion, which with time reversal keeps every level twofold, so no band's spins are split."], "caution": "The crystal's structure or ground state is in some doubt; see the notes after the results.", "values": {"r²SCAN_gap_without_the_coupling_eV": 1.05, "r²SCAN_gap_with_the_coupling_eV": 1.06, "valence_top_at": "Γ", "conduction_bottom_at": "Γ", "valence_spin_splitting_meV": 0, "valence_spin_splitting_coefficient_α_eV_Å": 0, "conduction_spin_splitting_meV": 0, "conduction_spin_splitting_coefficient_α_eV_Å": 0}, "structure": {"cell": {"a": 10.551, "b": 10.544, "c": 5.56}, "sites": [["Rb", "4e", 0.25, 0.25, 0], ["Rb", "4h", 0.3156, 0, 0.5], ["Rb", "4j", 0, 0.1912, 0.5], ["O", "4f", 0.25, 0.25, 0.5], ["Br", "2a", 0, 0, 0], ["Cl", "2b", 0.5, 0, 0]], "relaxed_in": "r²SCAN+rVV10", "starting_structure": "a calculated one, made by putting other elements into a structure from the Materials Project or the Crystallography Open Database and relaxing it with the learned potential PET-OMat"}, "ground_state": {"method": "r²SCAN+rVV10", "program": "dft", "energy_above_hull_meV_per_atom": 30, "magnetic_order": "none"}, "notes_on_the_results": {"notes": ["Without the coupling, neither edge is a threefold level that lies clear of the other bands, so no split-off energy is given.", "The remaining notes are on the crystal's structure and ground state.", "At its size, the gap in r²SCAN+rVV10 is typically 20 to 40% too narrow, by our tests, and can be under half the real one."]}, "run_times": {"this_property": ["r²SCAN single point, 2 runs (10 atoms): 6 s (36 k-points) and 11 s (128 k-points) on 4 vCPUs.", "r²SCAN single point with band energies, 2 runs (10 atoms, 36 k-points): 14 s (bands at 53 k-points) and 15 s (bands at 4 k-points) on 4 vCPUs (Intel Xeon).", "r²SCAN+SOC single point with band energies (10 atoms, 36 k-points, with a search for the band edges over many further k-points): 7 s on 16 vCPUs (AMD EPYC).", "Together these used 4.9 vCPU-minutes."]}}